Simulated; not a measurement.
{"material": "amorphous SiO₂/largely crystalline HfO₂ with an oxide layer of 75% Pa and 25% Ga", "family": "dipole layers between amorphous silica and largely crystalline hafnia", "design": {"dopant": "Pa", "codopant": "Ga", "share": 25}, "added_cations_1e14_per_cm2": {"Ga": 1.81, "Pa": 5.44}, "method": "Learned potentials made this structure. NEP89 quenched the two films, and PET-MAD relaxed them, and then, with every mass set to 25 u, melted the middle of the stack at 5000 K, held it at 3200 K for 4.5 ps, cooled it to 1400 K in 9 ps and then to 100 K, and relaxed it. r²SCAN at 500 eV (PAW, Γ point, dipole correction) then relaxed it for up to 12 steps, towards 0.12 eV/Å. Atoms tagged 0 stayed where the potentials put them, and those tagged 2 moved as one body. The undoped stacks' and crystalline oxides' values were calculated beforehand in the DFT code, with the same PAW files. A threshold shift is the vacuum step of a blank, which is the same stack with a layer of HfO₂, less this stack's.", "check_against_measurements": "This method missed its check: for six elements, differences between mean shifts were 0.32 V off, where 0.25 was allowed and predicting no change gives 0.44. That supports a large change's direction, and not its size. The other quantities are unchecked. No measured shift was compared for Ga. No measured shift was compared for Pa.", "limits": "There is no silicon channel, gate metal or fixed charge, and the layer was put at the interface by hand. The potentials have no explicit long-range electrostatics. PET-MAD's energies favour large dipoles more than r²SCAN's do, so it probably exaggerates differences between layers. The slab's free faces can set its gap. The melt's height is fixed by an assumed volume for each oxide, which the added thickness mostly repeats.", "note": "This is one small glass. Its step scatters from glass to glass by 0.6 to 1.2 V, depending on the layer, so only the mean of many is a prediction. A state's shares are as the DFT code divides it among the atoms, and another division would give other shares.", "zero_of_the_shifts": "The blank only adds HfO₂ to HfO₂, which should shift nothing, yet its vacuum step lies 0.26 ± 0.05 V from that of the stack with no layer, for an unknown cause. So the zero of these shifts is unsure by about that much, and those from the blank were mostly more negative than the measured ones. This layer's mean shift is negative from the blank and positive from the stack with no layer, so the calculation doesn't show which way it moves a threshold.", "threshold_shift_of_all_cells_V": {"mean": -0.136, "standard_error": 0.065, "cells": 128, "mean_from_the_stack_with_no_layer": 0.129}, "r2SCAN": {"vacuum_step_hafnia_less_silica_eV": -2.476, "slab_gap_eV": 2.727, "highest_filled_state_shares": {"Si": 0.03, "O": 0.95, "Hf": 0.0, "Pa": 0.0, "Ga": 0.01}, "lowest_empty_state_shares": {"Si": 0.0, "O": 0.1, "Hf": 0.0, "Pa": 0.9, "Ga": 0.0}, "threshold_shift_V": 0.623, "largest_force_left_eV_per_angstrom": 0.06, "dopants": {"Ga": {"effective_coordination_number": 3.93, "oxygen_bond_angstrom": 1.832, "share_of_its_oxygens_on_Si": 0.62, "share_of_its_oxygens_on_Hf": 0.38}, "Pa": {"effective_coordination_number": 5.2, "oxygen_bond_angstrom": 2.166, "share_of_its_oxygens_on_Si": 0.38, "share_of_its_oxygens_on_Hf": 0.54}}, "Si_O_Si_bridges": 40, "oxygens_on_one_Si": 16, "O_O_bonds": 0}, "structure_from_the_learned_potentials": {"cell_angstrom": [10.5, 10.5, 30.0], "elements": "Si Si Si O O O O O Si O O O O O O O O O Si O Si O O O Si O O O O O Si O Si O O Si Si O Si Si Si O O O Si O O O Si O O Si O Si Si O O O O O O O O Si O O O Si Si O Si Si Hf O O Hf Hf O Hf O O O O O O Hf O Hf O Hf Hf O O Hf Hf O O O O Hf O O Hf O O O O Hf Hf Hf O Hf O O O O O Hf O O O O O Hf O Hf Hf O Hf O O O Hf O Hf O O O O O Hf O O O Pa Pa Ga O O O O O O O O O O O Ga O O O Pa Pa Pa O O O O Pa", "tags": "10100011001001011011010010101011010110001111011001101101000110010101100012212221222112122222121212221112112111221111212111212122111122222121112111111111111111111111111111", "positions_angstrom": [[5.145, 9.407, 10.859], [5.356, 6.507, 6.087], [5.496, 1.642, 9.427], [4.18, 5.397, 5.926], [1.628, 4.806, 5.854], [1.114, 8.47, 8.021], [4.733, 2.612, 10.419], [3.068, 3.5, 12.173], [8.049, 5.33, 6.299], [6.78, 2.412, 8.752], [7.905, 4.85, 16.556], [6.089, 2.103, 6.235], [2.906, 4.525, 8.15], [4.084, 10.111, 13.91], [0.042, 10.028, 6.222], [1.825, 0.938, 10.166], [4.961, 5.099, 18.575], [6.75, 5.894, 5.494], [2.875, 5.601, 9.398], [5.658, 8.929, 12.346], [1.043, 8.726, 6.429], [5.552, 8.146, 9.934], [2.514, 9.02, 5.87], [9.442, 9.755, 8.555], [0.447, 1.72, 9.741], [4.476, 9.098, 7.773], [3.522, 9.509, 10.863], [7.927, 3.803, 6.807], [8.209, 7.756, 15.863], [8.487, 1.21, 7.004], [6.491, 2.939, 12.943], [9.931, 1.535, 13.063], [0.017, 8.71, 9.179], [7.081, 3.611, 14.315], [3.513, 2.834, 6.213], [4.325, 1.162, 14.261], [8.851, 1.174, 11.903], [0.571, 7.324, 5.768], [4.574, 1.642, 6.586], [4.758, 7.742, 8.607], [4.384, 3.9, 11.318], [0.723, 3.106, 10.524], [5.81, 0.263, 10.262], [5.739, 4.183, 12.194], [0.358, 5.767, 6.207], [9.976, 5.479, 15.241], [0.85, 9.08, 10.515], [5.62, 6.753, 7.67], [9.351, 6.058, 8.733], [1.54, 5.766, 10.246], [9.104, 4.95, 9.853], [4.083, 9.208, 6.192], [4.1, 5.181, 10.396], [0.503, 5.038, 14.018], [9.804, 0.37, 7.426], [9.634, 7.428, 9.529], [4.896, 7.964, 5.468], [0.142, 5.61, 7.828], [4.504, 1.344, 8.191], [9.557, 1.204, 10.435], [4.028, 4.747, 14.735], [0.369, 1.413, 8.131], [4.37, 0.25, 5.768], [3.194, 6.14, 14.669], [9.456, 5.36, 5.472], [8.269, 0.865, 18.811], [3.315, 7.041, 8.773], [2.014, 10.071, 11.038], [4.832, 8.713, 13.757], [8.207, 6.273, 7.619], [3.06, 4.377, 6.527], [7.349, 2.369, 7.216], [8.141, 6.51, 19.894], [9.934, 5.186, 24.476], [6.438, 7.993, 24.531], [4.644, 7.874, 20.257], [1.188, 9.144, 24.1], [9.936, 10.436, 24.477], [8.185, 3.893, 24.105], [7.425, 0.597, 14.539], [1.186, 7.674, 22.71], [1.184, 5.149, 22.518], [2.935, 5.186, 24.472], [6.546, 1.216, 20.95], [6.025, 9.394, 20.171], [2.936, 1.31, 23.002], [5.851, 6.222, 15.904], [8.188, 9.143, 24.105], [6.433, 2.743, 24.532], [6.435, 1.307, 23.007], [1.186, 3.894, 24.1], [8.184, 2.422, 22.718], [4.562, 2.737, 19.937], [2.937, 6.56, 23.002], [9.888, 2.076, 19.186], [4.694, 10.399, 22.519], [7.299, 7.196, 18.203], [2.937, 7.996, 24.527], [4.691, 5.15, 22.52], [4.686, 3.894, 24.102], [3.741, 9.261, 16.378], [3.322, 6.462, 20.846], [2.461, 8.119, 17.242], [8.187, 7.673, 22.716], [4.413, 7.759, 18.309], [10.185, 4.992, 12.629], [8.185, 5.146, 22.522], [9.765, 4.654, 17.255], [7.942, 10.218, 20.425], [2.667, 2.531, 18.958], [4.689, 7.674, 22.714], [9.934, 1.308, 23.005], [2.487, 4.134, 20.258], [0.728, 3.73, 18.552], [8.896, 4.802, 19.138], [6.263, 6.461, 20.806], [8.185, 10.397, 22.522], [4.71, 0.604, 20.387], [6.435, 5.184, 24.479], [9.956, 0.496, 20.726], [9.364, 2.602, 17.202], [6.394, 2.725, 17.424], [1.184, 10.399, 22.518], [1.422, 10.189, 20.332], [9.939, 7.995, 24.528], [5.99, 7.949, 16.953], [4.69, 9.144, 24.103], [1.184, 2.423, 22.711], [0.479, 4.738, 20.403], [3.318, 9.328, 20.523], [2.747, 1.236, 20.88], [9.973, 6.421, 20.906], [6.437, 6.557, 23.006], [4.687, 2.424, 22.712], [9.935, 6.558, 23.004], [6.436, 10.434, 24.481], [2.937, 10.436, 24.47], [0.799, 8.477, 16.189], [2.934, 2.746, 24.526], [0.949, 3.559, 14.458], [4.425, 4.673, 20.424], [8.063, 7.242, 13.313], [9.936, 2.745, 24.529], [8.782, 8.529, 19.713], [8.102, 9.261, 14.062], [4.968, 4.214, 16.624], [4.616, 0.215, 16.997], [10.333, 6.537, 17.894], [1.768, 0.062, 12.539], [1.219, 8.848, 18.81], [9.094, 10.21, 16.305], [5.308, 1.85, 13.196], [6.038, 8.638, 14.852], [10.053, 3.137, 20.873], [3.268, 3.224, 17.235], [3.959, 7.369, 13.888], [8.389, 10.126, 12.17], [3.867, 0.743, 18.533], [0.112, 4.833, 10.847], [6.347, 9.995, 17.246], [2.918, 6.457, 16.256], [1.774, 6.025, 13.911], [1.497, 2.212, 12.869], [7.631, 1.323, 16.616], [7.731, 5.754, 14.733], [7.613, 2.228, 12.01], [5.041, 1.424, 15.71], [1.123, 1.125, 18.863], [2.857, 1.761, 14.428], [9.682, 8.452, 17.458]]}, "structure_after_r2SCAN": {"cell_angstrom": [10.5, 10.5, 30.0], "elements": "Si Si Si O O O O O Si O O O O O O O O O Si O Si O O O Si O O O O O Si O Si O O Si Si O Si Si Si O O O Si O O O Si O O Si O Si Si O O O O O O O O Si O O O Si Si O Si Si Hf O O Hf Hf O Hf O O O O O O Hf O Hf O Hf Hf O O Hf Hf O O O O Hf O O Hf O O O O Hf Hf Hf O Hf O O O O O Hf O O O O O Hf O Hf Hf O Hf O O O Hf O Hf O O O O O Hf O O O Pa Pa Ga O O O O O O O O O O O Ga O O O Pa Pa Pa O O O O Pa", "tags": "10100011001001011011010010101011010110001111011001101101000110010101100012212221222112122222121212221112112111221111212111212122111122222121112111111111111111111111111111", "positions_angstrom": [[5.202, 9.402, 10.838], [5.356, 6.507, 6.087], [5.51, 1.63, 9.415], [4.18, 5.397, 5.926], [1.628, 4.806, 5.854], [1.114, 8.47, 8.021], [4.767, 2.58, 10.455], [3.196, 3.618, 12.164], [8.049, 5.33, 6.299], [6.78, 2.412, 8.752], [8.55, 4.74, 16.402], [6.089, 2.103, 6.235], [2.906, 4.525, 8.15], [4.606, 10.254, 14.036], [0.042, 10.028, 6.222], [1.838, 0.976, 10.281], [5.895, 5.205, 18.593], [6.75, 5.894, 5.494], [2.91, 5.602, 9.381], [5.812, 8.954, 12.274], [1.043, 8.726, 6.429], [5.566, 8.126, 9.926], [2.514, 9.02, 5.87], [9.442, 9.755, 8.555], [0.493, 1.768, 9.732], [4.476, 9.098, 7.773], [3.572, 9.53, 10.858], [7.927, 3.803, 6.807], [8.858, 7.921, 15.895], [8.487, 1.21, 7.004], [6.719, 3.228, 12.875], [10.153, 1.716, 12.954], [0.017, 8.71, 9.179], [7.394, 4.026, 14.135], [3.513, 2.834, 6.213], [4.702, 1.335, 14.312], [8.983, 1.366, 11.882], [0.571, 7.324, 5.768], [4.574, 1.642, 6.586], [4.758, 7.742, 8.607], [4.496, 3.952, 11.253], [0.79, 3.14, 10.57], [5.858, 0.259, 10.235], [5.863, 4.326, 12.054], [0.358, 5.767, 6.207], [10.667, 5.642, 15.376], [0.858, 9.099, 10.518], [5.62, 6.753, 7.67], [9.351, 6.058, 8.733], [1.615, 5.787, 10.284], [9.174, 4.981, 9.921], [4.083, 9.208, 6.192], [4.191, 5.191, 10.298], [1.048, 5.114, 14.063], [9.804, 0.37, 7.426], [9.64, 7.43, 9.534], [4.896, 7.964, 5.468], [0.142, 5.61, 7.828], [4.504, 1.344, 8.191], [9.59, 1.266, 10.386], [4.661, 4.874, 14.925], [0.369, 1.413, 8.131], [4.37, 0.25, 5.768], [3.77, 6.232, 14.832], [9.456, 5.36, 5.472], [9.294, 0.802, 18.81], [3.315, 7.041, 8.773], [2.054, 10.038, 11.06], [5.331, 8.849, 13.81], [8.207, 6.273, 7.619], [3.06, 4.377, 6.527], [7.349, 2.369, 7.216], [9.039, 6.546, 19.867], [10.876, 5.246, 24.559], [7.379, 8.053, 24.614], [5.569, 7.964, 20.274], [2.129, 9.204, 24.183], [10.878, 10.496, 24.56], [9.127, 3.954, 24.188], [8.004, 0.798, 14.727], [2.128, 7.735, 22.792], [2.126, 5.21, 22.601], [3.876, 5.247, 24.554], [7.504, 1.3, 21.016], [6.946, 9.484, 20.248], [3.878, 1.371, 23.084], [6.63, 6.344, 15.909], [9.13, 9.204, 24.187], [7.375, 2.804, 24.615], [7.377, 1.368, 23.09], [2.127, 3.955, 24.182], [9.125, 2.483, 22.801], [5.537, 2.822, 20.018], [3.878, 6.621, 23.084], [10.789, 2.234, 19.3], [5.636, 10.46, 22.602], [8.089, 7.469, 18.294], [3.879, 8.057, 24.61], [5.633, 5.211, 22.603], [5.628, 3.954, 24.185], [4.436, 9.438, 16.474], [4.269, 6.536, 20.909], [3.28, 8.268, 17.414], [9.128, 7.734, 22.798], [5.242, 7.881, 18.334], [10.534, 5.248, 12.783], [9.127, 5.207, 22.604], [10.353, 4.746, 17.362], [8.877, 10.303, 20.521], [3.647, 2.63, 19.041], [5.63, 7.735, 22.796], [10.875, 1.368, 23.087], [3.486, 4.207, 20.328], [1.462, 3.99, 18.657], [9.304, 4.76, 19.086], [7.174, 6.508, 20.856], [9.127, 10.458, 22.605], [5.652, 0.687, 20.461], [7.377, 5.245, 24.561], [10.868, 0.667, 20.852], [10.228, 2.697, 17.32], [7.111, 2.662, 17.417], [2.126, 10.46, 22.6], [2.336, 10.324, 20.428], [10.881, 8.056, 24.61], [6.81, 8.076, 16.933], [5.631, 9.204, 24.185], [2.125, 2.483, 22.793], [1.54, 4.843, 20.541], [4.226, 9.401, 20.557], [3.702, 1.317, 20.978], [10.854, 6.41, 20.94], [7.379, 6.618, 23.088], [5.628, 2.485, 22.795], [10.877, 6.619, 23.086], [7.378, 10.494, 24.563], [3.879, 10.497, 24.553], [1.503, 8.518, 16.424], [3.876, 2.807, 24.608], [1.275, 3.56, 14.35], [5.451, 4.774, 20.466], [8.688, 7.484, 13.36], [10.878, 2.806, 24.612], [9.703, 8.626, 19.812], [8.731, 9.479, 14.13], [5.839, 4.312, 16.635], [5.392, 0.394, 16.987], [10.737, 6.65, 18.119], [1.845, -0.017, 12.593], [2.007, 8.992, 18.929], [9.847, 10.304, 16.19], [5.666, 2.059, 13.253], [6.67, 8.808, 14.768], [10.976, 3.316, 20.959], [4.1, 3.485, 17.374], [4.478, 7.51, 14.099], [8.49, 10.35, 12.265], [4.763, 0.849, 18.617], [0.193, 4.892, 10.909], [7.105, 10.156, 17.204], [3.51, 6.586, 16.408], [2.39, 6.003, 14.012], [1.765, 2.176, 12.781], [8.532, 1.411, 16.713], [8.496, 5.905, 14.673], [7.841, 2.506, 11.957], [5.37, 1.7, 15.75], [2.035, 1.315, 18.992], [3.179, 1.793, 14.267], [10.393, 8.622, 17.585]]}, "run_times": ["melt and quench of 2 cells with the learned potential PET-MAD, 64 runs (170 atoms): 2,707 to 6,638 s each on 4 vCPUs (AMD EPYC, Intel Xeon).", "r²SCAN relaxation, 128 runs (170 atoms): 291 to 1,567 s each on 16 vCPUs (AMD EPYC, Intel Xeon).", "HSE06 single point, 4 runs (170 atoms): 476 to 1,054 s each on 16 vCPUs (AMD EPYC, Intel Xeon)."]}